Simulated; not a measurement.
{"formula": "ThRhSi3", "space_group": "I4mm", "property": "relaxed structure and formation energy", "method": {"name": "r²SCAN", "program": "our DFT code", "known_error": "On alloys and other crystals with few anions or none in our tests, it missed measured formation enthalpies by 0.05 eV per atom and volumes by 1.5% on average. Its competing phases and elements may have used one too. Put on one zero, their energies agreed within 0.13 meV per atom in nine of ten, but about one magnetic run in fifty ended in another state."}, "notes": ["A learned potential took the relaxation's first steps, and DFT finished it. No distortion of lower symmetry was looked for, except any that an order of spins or orbitals brings, so the crystal may be unstable against one.", "The values with spin–orbit coupling rest on a further run, with no atom moved. All the others leave it out. In our tests on ThN and ThTe, the coupling raised the formation energy by 0.01 eV per atom in our DFT code, but by 0.06 and 0.03 in VASP.", "The hull is built from a list of measured and predicted phases of these elements, in the same method. Most of those were relaxed by a learned potential and then loosely by DFT, which in a few left the potential's cell as it was.", "In our tests the cohesive energies of 22 transition metals missed by 0.4 eV per atom on average, and a compound carries its elements' errors in proportion.", "In our tests the cohesive energies of Th to Cm missed by up to 1 eV per atom.", "The states at the Fermi level are averaged over about 0.1 eV.", "A label such as Si1 counts that element's sites, in the structure's order.", "The formation energy is relative to fcc Th, fcc Rh and diamond Si.", "Our list of phases has no other structure of this formula, so none was compared.", "Thorium has no stable isotope, so this crystal is radioactive."], "values": {"formation_energy_eV_per_atom": -0.833, "energy_above_hull_meV_per_atom": 0, "cohesive_energy_eV_per_atom": 5.91, "band_gap_eV": 0.0, "states_at_fermi_level_per_eV_per_atom": 0.31, "unenhanced_sommerfeld_coefficient_mJ_per_K2_per_mol_of_atoms": 0.73, "density_g_per_cm3": 7.93, "volume_Å3_per_atom": 17.56, "magnetic_order": "none", "formation_energy_with_spin_orbit_eV_per_atom": -0.83, "band_gap_with_spin_orbit_eV": 0.0, "states_at_fermi_level_with_spin_orbit_per_eV_per_atom": 0.31, "dimensions_of_bonding": 3, "is_polar": true, "nearest_neighbours_Å": {"Rh–Si": 2.37, "Th–Si": 3.12}, "neighbours": {"Th": "12 Si (4 at 3.12, 4 at 3.14 and 4 at 3.33 Å) and 5 Rh (1 at 3.32 and 4 at 3.37 Å) [1 more Si at 3.97 Å]", "Rh": "5 Si at 2.37 Å and 5 Th (1 at 3.32 and 4 at 3.37 Å)", "Si1": "1 Rh at 2.37 Å, 4 Si at 2.56 Å and 4 Th at 3.14 Å", "Si2": "2 Rh at 2.37 Å, 2 Si at 2.56 Å and 4 Th (2 at 3.12 and 2 at 3.33 Å) [4 more Si at 3.01 Å]"}, "lowest_mixture_of_other_formulas": [{"formula": "Th2Rh3Si5", "space_group": "Ibam", "share_of_atoms": 0.5, "formation_energy_eV_per_atom": -1.036, "structure_is_by_analogy": true}, {"formula": "Th2RhSi3", "space_group": "Fmmm", "share_of_atoms": 0.3, "formation_energy_eV_per_atom": -0.999, "structure_is_from": "Alexandria"}, {"formula": "Si", "share_of_atoms": 0.2}], "energy_above_that_mixture_meV_per_atom": -15}, "measured": ["Measured: band gap 0 eV (tI10, a metal, no gap)."], "structure": {"cell": {"a": 4.262, "c": 9.665}, "sites": [["Th", "2a", 0, 0, 0], ["Rh", "2a", 0, 0, 0.3439], ["Si", "2a", 0, 0, 0.5894], ["Si", "4b", 0, 0.5, 0.2357]], "relaxed_in": "r²SCAN", "before_relaxation": {"source": "a calculated one from the Materials Project", "space_group": "I4mm", "cell": {"a": 4.267, "c": 9.644}, "sites": [["Th", "2a", 0, 0, 0], ["Rh", "2a", 0, 0, 0.3444], ["Si", "2a", 0, 0, 0.5903], ["Si", "4b", 0, 0.5, 0.2356]]}}, "notes_on_the_results": {"notes": ["The relaxed crystal is itself among the listed phases, one from the Materials Project, and the Materials Project or the COD lists a sample in its space group.", "No lower state came from starting with parallel or opposed spins."]}, "run_times": {"relaxation_and_ground_state": ["Our DFT code, r²SCAN single point, 11 runs: from 5 s (5 atoms, 392 k-points, light settings) to 27 s (10 atoms, 216 k-points, spin-polarised, light settings) on 4 vCPUs (AMD EPYC), summing to 1.9 min.", "Our DFT code, r²SCAN single point (10 atoms, 256 k-points, spin-polarised, light settings): 16 s on 16 vCPUs (AMD EPYC).", "Our DFT code, r²SCAN relaxation, 2 runs (5 atoms, 5 steps): 14 s (512 k-points) and 17 s (972 k-points) on 4 vCPUs (AMD EPYC).", "Our DFT code, r²SCAN single point with band energies (5 atoms, 512 k-points, bands at 210 k-points): 16 s on 4 vCPUs (AMD EPYC).", "Our DFT code, r²SCAN single point with density of states (5 atoms, 243 k-points, 1,944-point k-mesh for the density of states): 9 s on 4 vCPUs (AMD EPYC).", "Our DFT code, r²SCAN+SOC single point with density of states (5 atoms, 243 k-points, 1,944-point k-mesh for the density of states): 12 s on 16 vCPUs (AMD EPYC).", "Together these used 19 vCPU-minutes."]}}